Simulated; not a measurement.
{"formula": "MnCrV4O12", "space_group": "P1", "property": "electric field gradients and quadrupole couplings", "method": {"name": "r²SCAN+U (U = 1.7 eV on Mn, 1 eV on Cr and 1 eV on V)", "program": "dft", "known_error": "In our tests on 74 crystals, none a known magnet or with a U, 83 quadrupole couplings lay typically 10% from the measured ones, but small ones can be far off, and in four salts with nearly degenerate d orbitals Fe's Mössbauer splittings were mostly 1.6 to 3 times too large."}, "notes": ["The gradients are for atoms at rest. Vzz is the tensor's principal value of largest size. A coupling is the size of eQVzz/h, for the isotope's tabulated quadrupole moment Q (Stone, IAEA, INDC(NDS)-0833, 2021). A site's number counts its element's sites in the structure's order.", "The gradients are those of the magnetic state, whose order, uneven filling of the orbitals or slight distortion can give a site a gradient or an asymmetry that the structure's symmetry forbids. Where it makes a site's atoms differ, the largest is given. An NQR line leaves out the hyperfine field of that order, which would split it.", "The remaining notes are on the crystal's structure and ground state.", "In our tests on oxides, the gap in r²SCAN with a U missed measured ones by 0.5 eV on average, and was about as often too wide as too narrow.", "r²SCAN+U can choose the wrong magnetic order, or give one to a crystal that really has none.", "With a U, an order of the d orbitals can distort a crystal far more than it really does."], "caution": "Some of these results are doubtful; see the notes after them.", "values": {"sites": {"Mn": {"Vzz_1e21_V_per_m2": -3.69, "asymmetry": 0.36, "isotope": "55Mn", "quadrupole_coupling_size_MHz": 29.4, "highest_NQR_line_MHz": 8.61}, "Cr": {"Vzz_1e21_V_per_m2": -3.77, "asymmetry": 0.38, "isotope": "53Cr", "quadrupole_coupling_size_MHz": 13.7, "highest_NQR_line_MHz": 7.0}, "V1": {"Vzz_1e21_V_per_m2": -4.39, "asymmetry": 0.29, "Vzz_axis": "at 24° to its shortest bond (to O)", "isotope": "51V", "quadrupole_coupling_size_MHz": 5.53, "highest_NQR_line_MHz": 1.17}, "V2": {"Vzz_1e21_V_per_m2": 4.39, "asymmetry": 0.44, "Vzz_axis": "at 66° to its shortest bond (to O)", "isotope": "51V", "quadrupole_coupling_size_MHz": 5.52, "highest_NQR_line_MHz": 1.16}, "V3": {"Vzz_1e21_V_per_m2": -3.56, "asymmetry": 0.88, "Vzz_axis": "towards a neighbouring O", "isotope": "51V", "quadrupole_coupling_size_MHz": 4.48, "highest_NQR_line_MHz": 0.881}, "V4": {"Vzz_1e21_V_per_m2": -3.05, "asymmetry": 0.81, "Vzz_axis": "towards a neighbouring O", "isotope": "51V", "quadrupole_coupling_size_MHz": 3.84, "highest_NQR_line_MHz": 0.764}, "O1": {"Vzz_1e21_V_per_m2": -4.4, "asymmetry": 0.36, "isotope": "17O", "quadrupole_coupling_size_MHz": 2.72, "highest_NQR_line_MHz": 0.797}, "O2": {"Vzz_1e21_V_per_m2": 3.89, "asymmetry": 0.22, "isotope": "17O", "quadrupole_coupling_size_MHz": 2.41, "highest_NQR_line_MHz": 0.715}, "O3": {"Vzz_1e21_V_per_m2": 3.83, "asymmetry": 0.66, "isotope": "17O", "quadrupole_coupling_size_MHz": 2.37, "highest_NQR_line_MHz": 0.663}, "O4": {"Vzz_1e21_V_per_m2": -4.29, "asymmetry": 0.49, "isotope": "17O", "quadrupole_coupling_size_MHz": 2.65, "highest_NQR_line_MHz": 0.764}, "O5": {"Vzz_1e21_V_per_m2": 3.88, "asymmetry": 0.56, "isotope": "17O", "quadrupole_coupling_size_MHz": 2.4, "highest_NQR_line_MHz": 0.684}, "O6": {"Vzz_1e21_V_per_m2": 3.64, "asymmetry": 0.75, "isotope": "17O", "quadrupole_coupling_size_MHz": 2.25, "highest_NQR_line_MHz": 0.62}, "O7": {"Vzz_1e21_V_per_m2": -4.06, "asymmetry": 0.43, "isotope": "17O", "quadrupole_coupling_size_MHz": 2.52, "highest_NQR_line_MHz": 0.729}, "O8": {"Vzz_1e21_V_per_m2": 4.09, "asymmetry": 0.19, "isotope": "17O", "quadrupole_coupling_size_MHz": 2.53, "highest_NQR_line_MHz": 0.754}, "O9": {"Vzz_1e21_V_per_m2": 3.82, "asymmetry": 0.41, "isotope": "17O", "quadrupole_coupling_size_MHz": 2.37, "highest_NQR_line_MHz": 0.688}, "O10": {"Vzz_1e21_V_per_m2": -4.73, "asymmetry": 0.47, "isotope": "17O", "quadrupole_coupling_size_MHz": 2.93, "highest_NQR_line_MHz": 0.845}, "O11": {"Vzz_1e21_V_per_m2": 2.54, "asymmetry": 0.81, "isotope": "17O", "quadrupole_coupling_size_MHz": 1.57, "highest_NQR_line_MHz": 0.43}, "O12": {"Vzz_1e21_V_per_m2": 2.79, "asymmetry": 0.73, "isotope": "17O", "quadrupole_coupling_size_MHz": 1.73, "highest_NQR_line_MHz": 0.477}}}, "structure": {"cell": {"a": 5.746, "b": 6.678, "c": 6.763, "alpha": 83.78, "beta": 75.41, "gamma": 74.63}, "sites": [["Mn", "1a", 0, 0, 0], ["Cr", "1a", 0.496, 0.8293, 0.1708], ["V", "1a", 0.4803, 0.3041, 0.2961], ["V", "1a", 0.4895, 0.7136, 0.6928], ["V", "1a", 0.9824, 0.5261, 0.8861], ["V", "1a", 0.9934, 0.1184, 0.4721], ["O", "1a", 0.1262, 0.9465, 0.2836], ["O", "1a", 0.1848, 0.2931, 0.4412], ["O", "1a", 0.2741, 0.5454, 0.7493], ["O", "1a", 0.3955, 0.8718, 0.9062], ["O", "1a", 0.4633, 0.5416, 0.1888], ["O", "1a", 0.537, 0.823, 0.4516], ["O", "1a", 0.5754, 0.1137, 0.1258], ["O", "1a", 0.6876, 0.2509, 0.4582], ["O", "1a", 0.7888, 0.5445, 0.7243], ["O", "1a", 0.854, 0.7321, 0.05], ["O", "1a", 0.9905, 0.9956, 0.6956], ["O", "1a", 0.9994, 0.3006, 0.0223]], "relaxed_in": "r²SCAN+U (U = 1.7 eV on Mn, 1 eV on Cr and 1 eV on V)", "starting_structure": "a calculated one from the Alexandria database"}, "ground_state": {"method": "r²SCAN+U", "program": "dft", "energy_above_hull_meV_per_atom": 46, "magnetic_order": "antiferromagnetic"}, "notes_on_the_results": {"notes": ["By Löwdin's projections, V1's d orbitals hold 3.20 electrons, and dxy + dx²−y² − (dxz + dyz)/2 − dz² is −0.17, with z along the axis of Vzz; V2's d orbitals hold 3.22 electrons, and dxy + dx²−y² − (dxz + dyz)/2 − dz² is +0.24, with z along the axis of Vzz; V3's d orbitals hold 3.22 electrons, and dxy + dx²−y² − (dxz + dyz)/2 − dz² is −0.19, with z along the axis of Vzz. These counts move charge from anions to cations, so they compare only between sites with like neighbours, and to about 0.03 electron. A positive imbalance makes Vzz more positive, but uneven p orbitals, which aren't counted, often outweigh it.", "Where the asymmetry is near 1, Vzz's sign and axis say little.", "The remaining notes are on the crystal's structure and ground state.", "The crystal's relaxation began in space group C2 with 18 atoms in the primitive cell, and didn't keep that symmetry.", "Against the structure on which the magnetic orders were first compared, the lowest one's relaxation strains the crystal by up to 1.3% and shifts atoms by up to 0.09 Å.", "The electrons with a U may settle in several states, and this is the lowest that a search found in this cell."]}, "run_times": {"this_property": ["r²SCAN+U single point with electric field gradients (36 atoms, 192 k-points, spin-polarised): 13 min on 16 vCPUs (AMD EPYC).", "r²SCAN+U single point (36 atoms, 192 k-points, spin-polarised): 14 min on 16 vCPUs (AMD EPYC).", "Together these used 7.1 vCPU-hours."]}}